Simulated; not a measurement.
{"formula": "Ca2Pd3ZnSn4", "space_group": "P-4m2", "property": "plasma frequency and Fermi velocity", "method": {"name": "r²SCAN", "program": "The DFT code and BoltzTraP2 26.3.1", "known_error": "In our tests on 28 metals, its plasma frequencies missed the measured ones by 13% in the median and were mostly too high, most of all in the magnets Fe and FeSn, at 1.7 and 2.6 times the measured."}, "notes": ["BoltzTraP2 interpolated the bands from 594 irreducible k-points. The sums over the Fermi surface are at 300 K, without spin–orbit coupling. The plasma frequency is Drude's, unscreened. All electrons are taken to have one mean free path λ, which isn't calculated. Correlations that make electrons heavier are left out."], "values": {"plasma_frequency_eV": 5.28, "rms_fermi_velocity_1e5_m_per_s": 7.56, "resistivity_times_mean_free_path_1e-16_ohm_m2": 13.8, "lowest_plasma_frequency_eV": 4.55, "highest_plasma_frequency_eV": 5.61, "resistivity_times_mean_free_path_along_best_axis_1e-16_ohm_m2": 11.8, "resistivity_times_mean_free_path_along_worst_axis_1e-16_ohm_m2": 20.9}, "structure": {"cell": {"a": 4.45, "c": 11.272}, "sites": [["Ca", "2g", 0, 0.5, 0.2445], ["Pd", "1a", 0, 0, 0], ["Pd", "2g", 0, 0.5, 0.6341], ["Zn", "1b", 0.5, 0.5, 0], ["Sn", "1c", 0.5, 0.5, 0.5], ["Sn", "1d", 0, 0, 0.5], ["Sn", "2g", 0, 0.5, 0.866]], "relaxed_in": "r²SCAN", "starting_structure": "a calculated one from the Alexandria database"}, "ground_state": {"method": "r²SCAN", "program": "dft", "energy_above_hull_meV_per_atom": 59, "magnetic_order": "none"}, "notes_on_the_results": {"notes": ["The plasma frequency is 5.61 eV in the ab plane and 4.55 along c, with a root mean square of 5.28. On their own k-mesh, these sums have 0.42 states per eV and atom at the Fermi level.", "The resistivity times λ is 11.8 × 10⁻¹⁶ Ω m² in the ab plane and 20.9 along c, with a harmonic mean of 13.8."]}, "run_times": {"this_property": ["r²SCAN single point with band energies (10 atoms, 196 k-points, bands at 45 k-points): 73 s on 4 vCPUs (Intel Xeon).", "r²SCAN single point with band energies, 6 runs (10 atoms, 196 k-points): from 10 s (bands at 243 k-points) to 1.8 min (bands at 320 k-points) on 16 vCPUs, summing to 5.2 min.", "BoltzTraP2, band interpolation and Boltzmann transport, 4 runs (10 atoms): from 6 s (6 bands, 45 irreducible k-points) to 11 s (7 bands, 594 irreducible k-points) on 4 vCPUs (AMD EPYC), summing to 31 s.", "Together these used 90 vCPU-minutes."]}}